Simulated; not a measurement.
{"formula": "Ba4RhBi", "space_group": "C2/c", "property": "orbital make-up of the electronic states", "method": {"name": "r²SCAN, with Löwdin's projections of the states", "program": "our DFT code", "known_error": "In our tests on 61 crystals, our DFT code and VASP agreed within 0.05 eV on a centre and 1 point on a share nine times in ten, but another choice of orbitals often changes a share by 10 to 60% of itself, and typically moves a centre by 0.1 eV, or by 0.3 for an early metal's d and 0.7 for a metal's p."}, "notes": ["Our DFT code projects the states on free atoms' orbitals, made orthogonal by Löwdin's method, and our own script averages over energy, so counts and shares are approximate.", "The values leave out spin–orbit coupling.", "The remaining notes are on the crystal's structure and ground state.", "r²SCAN can give a metal moments that are too large, or that the real one lacks, and can choose the wrong order."], "caution": "Some of these results are doubtful; see the notes after them.", "values": {"filled_shells": null, "shares_at_the_fermi_level_percent": null}, "structure": {"cell": {"a": 10.459, "b": 15.336, "c": 7.632, "beta": 123.04}, "sites": [["Ba", "8f", 0.113, 0.172, 0.0827], ["Ba", "8f", 0.2283, 0.4439, 0.3022], ["Rh", "4e", 0, 0.9973, 0.25], ["Bi", "4e", 0, 0.633, 0.25]], "relaxed_in": "r²SCAN", "starting_structure": "a calculated one from the Alexandria database"}, "ground_state": {"method": "r²SCAN", "program": "our DFT code", "energy_above_hull_meV_per_atom": 97, "magnetic_order": "ferromagnetic", "kind_of_order_is_decided_in_this_method": false}, "notes_on_the_results": {"notes": ["A run for this analysis departs from the ground state's: a moment differs by 0.28 μB. So one of the two isn't converged, or they are in different states. For that reason its figures, which follow, don't count as the crystal's values. Filled states per atom, of the shells that this analysis covers, with their centre, and in brackets their mean energies around the 10% and the 90% mark: Ba 5p, 6.0 electrons at −14.44 eV (−14.82 to −14.15); Rh 4d, 9.0 electrons at −1.77 eV (−2.20 to −1.43); Bi 6s, 1.9 electrons at −10.50 eV (−10.86 to −10.24); Bi 6p, 4.9 electrons at −2.04 eV (−2.64 to −1.33). Energies are from the Fermi level, and states are counted down to −12 eV, or −17 for Ba 5p, Bi 6s and Bi 6p. A shell may have gaps between its marks, and a little weight in a distant band can pull either one far out.", "A run for this analysis departs from the ground state's: a moment differs by 0.28 μB. So one of the two isn't converged, or they are in different states. For that reason its figures, which follow, don't count as the crystal's values. States at the Fermi level, per eV and per atom of each element: Ba 5d 0.655, Rh 4d 0.201, Bi 6s 0.008 and Bi 6p 0.183. So the states there are 67% Ba 5d, 5% Rh 4d, 5% Bi 6p and 23% in other orbitals. The d shell of Ba is wide enough to take in part of its neighbours' states, so its share can be too high. All the states, of both spins, per eV and atom: 0.650 at the Fermi level. Below it they average 0.679 over 0.3 eV and 0.429 over 1.5 eV, and above it 0.810 and 1.110. Within 1.5 eV of the Fermi level, and averaged over about 0.1 eV, that density is highest (1.73) at the lower end of that range. It is lowest (0.12) at −1.00 eV.", "The remaining notes are on the crystal's structure and ground state.", "The magnetic order is undecided, since no order with opposed spins was tried."]}, "run_times": {"this_property": ["Our DFT code, r²SCAN single point with density of states, 8 runs (12 atoms, 10×10×10 k-mesh for the density of states, spin-polarised): from 4.4 min (6×6×6 k-mesh) to 11 min (8×8×8 k-mesh) on 16 vCPUs, summing to 55 min.", "Of these, the runs added for the analysis of the shells (methods run: r²SCAN) used 6.5 vCPU-hours.", "Of these, the runs added for the analysis of the Fermi level (methods run: r²SCAN) used 8.2 vCPU-hours.", "A calculation may also rest on runs that weren't added for it."]}}